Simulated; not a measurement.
{"title": "First ligand exchange, on hydroxylated anatase TiO₂(001), with 4.7 terminal OH per nm²: TiCp(NMe₂)₃ binds at O–H and loses NMe₂ as HNMe₂", "sort": "first ligand exchange", "process": "Steps of this sort occur in a precursor's half-cycle of atomic layer deposition. These molecules and this surface are one of many combinations that were calculated for comparison, and need not be a working process.", "equation": "O–H* + TiCp(NMe₂)₃ → O–Ti(C₅H₅)(NMe₂)₂* + HNMe₂", "notation": "A star marks what is bound to the surface. Cp is cyclopentadienyl and NMe₂ is dimethylamido.", "surface": "hydroxylated anatase TiO₂(001), with 4.7 terminal OH per nm²", "molecules": ["TiCp(NMe₂)₃, (cyclopentadienyl)tris(dimethylamido)titanium", "HNMe₂, dimethylamine"], "series": [{"series": "on several surfaces: TiCp(NMe₂)₃ binds at X–H and loses NMe₂ as HNMe₂", "what_changes": "the surface", "here": "hydroxylated anatase TiO₂(001), with 4.7 terminal OH per nm²"}, {"series": "on hydroxylated anatase TiO₂(001), with 4.7 terminal OH per nm²: M(C₅H₅)(NMe₂)₃ binds at O–H and loses NMe₂ as HNMe₂", "what_changes": "the central atom M", "here": "Ti"}, {"series": "on hydroxylated anatase TiO₂(001), with 4.7 terminal OH per nm²: Ti(C₅H₅)L₃ binds at O–H and loses L as HL", "what_changes": "the ligand L", "here": "NMe₂"}, {"series": "on hydroxylated anatase TiO₂(001), with 4.7 terminal OH per nm²: a precursor of Ti binds at O–H and loses NMe₂ as HNMe₂", "what_changes": "the rest of the precursor", "here": "TiCp(NMe₂)₃"}, {"series": "on hydroxylated anatase TiO₂(001), with 4.7 terminal OH per nm²: TiCp(NMe₂)₃ binds at O–H and loses L as HL", "what_changes": "which ligand L reacts", "here": "NMe₂"}, {"series": "on hydroxylated anatase TiO₂(001), with 4.7 terminal OH per nm²: TiCp(NMe₂)₃ loses one NMe₂ after another, the first as it arrives from the gas", "what_changes": "the number of ligands already lost", "here": 0}], "method": {"slab": "The slab was cut from the bulk crystal, with 4 trilayers, of which the lowest 2 are held. Split water has opened every third row of its Ti–O–Ti bridges, at places that were sought with the learned potential PET-MAD and ranked in r²SCAN+rVV10. Its back has the same ending, which is held too. The cell has r²SCAN+rVV10's own lattice constants. The spacing of the opened rows is this cell's, and the slab leaves out the real clean face's reconstruction. One OH in six gives no hydrogen bond. For this record DFT relaxed all but the 63 held atoms of the slab's 126 (Ti₃₆H₁₂O₇₈), in a periodic cell of 11.33 by 11.33 Å at 90° (1.28 nm²) that is 32.5 Å high.", "dft": "Plane-wave PAW DFT in our DFT code, with a cutoff of 540 eV (around which the plane waves fade out), a 2×2 mesh of k-points shifted from Γ by 0.5 and 0.5 of a step, Gaussian smearing of 0.01 eV and a dipole correction. Each gas is one molecule in a box, at the same cutoff. Structures were converged on r²SCAN+rVV10's own forces, to 0.03 eV/Å unless a doubt says otherwise, by our optimiser, in which a learned potential only chooses the next point. Each energy is then a single point with a search for lower electronic states, magnetic ones included. The values in HSE06-D3(BJ), rev-vdW-DF2 and RPBE are such single points on r²SCAN+rVV10's structures, and not those methods' own minima or saddles. RPBE has no dispersion term, so can put a state that dispersion binds, as it does a large adsorbed molecule, far too high.", "search": "Paths were searched with the potential PET-MAD (PET-MAD-S 1.6, learned from r²SCAN without spin), with D3(BJ) added. From 26 choices of reacting atoms it relaxed 336 poses with the bonds half made, tried to climb from 55 of them to saddles, and drove the bonds from 30 other starts, and found 44 paths, repeats included. The choices were of these sorts: at an OH bonded to one Ti, with that group's own hydrogen; at an OH bonded to one Ti, with the proton of a neighbour, an OH bonded to one Ti; at an OH bonded to one Ti, with that group's own hydrogen, from a start that also touches an OH bonded to one Ti; at an OH bonded to one Ti, with that group's own hydrogen, from a start that also touches an O atom bonded to three Ti. A second learned potential made 183 further searches for saddles and relaxed 200 poses of the adsorbed gas. 4 of the lowest paths were then tried in DFT. The record gives one that runs downhill from the gas if there is one, and otherwise the lowest, preferring those without side reactions. Each saddle has a negative curvature in DFT, and was followed down on both sides. A lower path, or another reaction altogether, may exist. Any barrier between the gas and the path's start wasn't searched for in DFT.", "zero_point_terms": "They are harmonic, from the vibrations of 13 atoms at and around the reacting bonds, with all the others held. Each is for r²SCAN+rVV10's own states, and needn't suit a method whose value is between others. None is given for a value whose free molecule isn't wholly among those atoms.", "warnings": "The optimiser's points go through the program's interface for dynamics, which can warn of a trajectory's energy whenever the search jumps to an unrelated structure. A real change of electronic state at a given structure shows against its single point, and is then listed as a doubt."}, "known_errors": ["This sort of step missed our check against measurements. Against 4 measured apparent activation energies, of silanes with silica's OH and of water with Al–CH₃, with zero-point terms added, r²SCAN+rVV10 was off by 0.27 eV on average (31% of their mean size), and too low in 2. On the same structures the error was 0.26 eV (30%) in HSE06-D3(BJ), 0.28 eV (33%) in rev-vdW-DF2, 0.48 eV (56%) in RPBE. Of 5 differences over 0.3 eV between those cases, r²SCAN+rVV10 had the right sign in 3, and was off by 0.45 eV (55%) on average. One reference was measured in supercritical CO₂, and one is our slope through two measured rates. No barrier of a metal precursor, or on a nitride, was checked. As a rough test of energies, one molecule's ligand exchanges in r²SCAN+rVV10 released this share of a whole cycle's measured heat, which includes the film's condensation: 72% for Al₂O₃.", "In 97 random steps of this kind, searched with one potential, a second search with twice the tries found a path more than 0.1 eV lower, or one with no barrier, in 16, where barriers averaged 0.9 eV. Three slower ones hadn't ended, and neither search can find a mechanism that wasn't among its routes.", "On our structures, mostly of non-metals, VASP's single points repeated 133 of r²SCAN+rVV10's barriers to 0.008 eV on average (1% of their mean size), and 159 reaction energies to 0.012 eV (1%). A finer k-mesh moved such values by under 0.01 eV on average (under 1%), and by 0.17 eV at most.", "Energies are electronic ones, extrapolated to no smearing, with no zero-point, thermal or entropy terms and no spin–orbit coupling. They hold for this slab and coverage, and the slab's size wasn't varied for this case."], "doubts": ["Some of these results are doubtful; see the notes after them."], "reacting_bonds": {"site_and_mechanism": "at an OH bonded to one Ti, with that group's own hydrogen", "bonds_to_form": ["H122–N139", "Ti127–O119"], "bonds_to_break": ["O119–H122"], "bonds_free_to_break_or_stay": ["Ti127–N139"]}, "outcome": "One saddle was found on the path.", "values": [{"quantity": "barrier, for a later part of the step", "definition": "The energy of the saddle less that of the path's start.", "eV": null}, {"quantity": "saddle's energy from the gas, for a later part of the step", "definition": "The energy of the saddle less that of the reactants apart. It's negative where the saddle lies below the gas's level.", "eV": null}, {"quantity": "reverse barrier, for a part of the step", "definition": "The energy of the saddle less that of the path's end.", "eV": null}, {"quantity": "reaction energy", "definition": "The energy of the products apart less that of the reactants apart. It's negative where the step releases energy. The surface after was relaxed from this path's end, and may not be in its lowest form.", "eV": {"r²SCAN+rVV10": -1.55, "HSE06-D3(BJ)": -1.7, "rev-vdW-DF2": -1.37, "RPBE": -0.5}, "agreement": "The slab's 3 methods with dispersion agree on the sign, and span 0.33 eV, or 21% of r²SCAN+rVV10's value. RPBE, without dispersion, has the same sign as r²SCAN+rVV10."}, {"quantity": "reaction energy to the lowest product found", "definition": "The same equation's energy, to the lowest product of a separate search over sites and conformers, which a learned potential proposed and DFT relaxed. No path to that product was calculated. This case's series take this value. Its route or site, before it relaxed: at an OH bonded to one Ti, with that group's own hydrogen, from a start that also touches an OH bonded to one Ti. In it O116 is bonded to Ti105 and Ti127; O123 is bonded to H126 and Ti106; Ti127 is bonded to N148, O116, N157, C128, C132, C131, C130 and C129.", "eV": {"r²SCAN+rVV10": -1.75, "HSE06-D3(BJ)": -1.89, "rev-vdW-DF2": -1.53, "RPBE": -0.54}, "agreement": "The slab's 3 methods with dispersion agree on the sign, and span 0.36 eV, or 21% of r²SCAN+rVV10's value. RPBE, without dispersion, has the same sign as r²SCAN+rVV10."}, {"quantity": "reaction energy before anything leaves", "definition": "The energy of the path's end less that of the reactants apart.", "eV": {"r²SCAN+rVV10": -1.91, "HSE06-D3(BJ)": -2.08, "rev-vdW-DF2": -1.65, "RPBE": -0.12}, "agreement": "The slab's 3 methods with dispersion agree on the sign, and span 0.43 eV, or 23% of r²SCAN+rVV10's value. RPBE, without dispersion, has the same sign as r²SCAN+rVV10."}, {"quantity": "desorption energy of what leaves", "definition": "The energy of the products apart less that of the path's end. It includes the surface's relaxation afterwards, and no barrier to it was searched for.", "eV": {"r²SCAN+rVV10": 0.36, "HSE06-D3(BJ)": 0.38, "rev-vdW-DF2": 0.28, "RPBE": -0.38}, "agreement": "The slab's 3 methods with dispersion agree on the sign, and span 0.10 eV, or 28% of r²SCAN+rVV10's value. RPBE, without dispersion, has the opposite sign to r²SCAN+rVV10.", "zero_point_term_to_add_eV": {"r²SCAN+rVV10": -0.04}}], "notes": ["Where two minima follow each other on the path, the saddle between them wasn't located. They can differ in conformation or in bonding.", "No rate is given, since the barrier or the vibrations that were calculated don't support one."], "states": {"about": "All of these are r²SCAN+rVV10's, unless a key names another method. An atom's number is its place in the cell, and a bonded neighbour is any atom within about 1.3 times the sum of the covalent radii, which at a saddle can be a mere contact. Energies count from the surface before the step, with any arriving gas far away. An imaginary wavenumber is from DFT's curvature along a direction that the optimiser's model gave, so its size is a lower limit. Stiff vibrations are the harmonic ones above 1300 cm⁻¹, of the atoms around the reacting bonds alone. A slab's gap and edges are those of the whole thin slab at its k-points, surface states and underside included, so they aren't the material's own. Those points omit Γ, so they can overstate even the slab's gap, and serve only to compare states. Where a molecule has no bound empty level, its LUMO is a state of its box. The dipole is the whole cell's, and is positive where its positive end is on top.", "in_order": [{"state": "the surface before the step", "is": "a minimum", "lengths_Å": {"O119–H122": 0.99}, "stiff_vibrations_per_cm": [3105], "bonded_neighbours_Å": {"O119": "H122 0.99, Ti108 1.75", "H122": "O119 0.99"}, "bader_charges_e": {"O119": -1.13, "H122": 0.65}, "gap_eV": {"r²SCAN+rVV10": 3.1, "HSE06-D3(BJ)": 4.25}, "band_edges_from_the_vacuum_eV": {"r²SCAN+rVV10": {"highest_filled": -8.0, "lowest_empty": -4.9}, "HSE06-D3(BJ)": {"highest_filled": -8.79, "lowest_empty": -4.54}}, "dipole_e_Å": 0.01}, {"state": "the arriving gas", "is": "a molecule of TiC₁₁H₂₃N₃", "lengths_Å": {"Ti127–N139": 1.93}, "bonded_neighbours_Å": {"Ti127": "N157 1.92, N148 1.93, N139 1.93, C129 2.41, C128 2.42, C130 2.43, C132 2.44, C131 2.44", "N139": "C140 1.45, C138 1.46, Ti127 1.93"}, "bader_charges_e": {"Ti127": 2.0, "N139": -1.18}, "homo_lumo_gap_eV": {"r²SCAN+rVV10": 3.01, "HSE06-D3(BJ)": 4.02}}, {"state": "the path's start", "is": "a minimum", "energy_eV": -1.73, "lengths_Å": {"H122–N139": 1.05, "Ti127–O119": 3.92, "O119–H122": 1.63, "Ti127–N139": 2.17}, "bonded_neighbours_Å": {"O119": "Ti108 1.70", "H122": "N139 1.05", "Ti127": "N148 1.88, N157 1.92, N139 2.17, C130 2.35, C129 2.36, C131 2.37, C128 2.41, C132 2.41", "N139": "H122 1.05, C140 1.48, C138 1.48, Ti127 2.17"}, "bader_charges_e": {"O119": -1.09, "H122": 0.49, "Ti127": 1.98, "N139": -1.18, "sum over the atoms from the gas": 0.4}, "gap_eV": {"r²SCAN+rVV10": 2.25, "HSE06-D3(BJ)": 3.16}, "dipole_e_Å": 1.41}, {"state": "intermediate 1", "is": "a minimum", "energy_eV": -1.57, "lengths_Å": {"H122–N139": 1.03, "Ti127–O119": 3.12, "O119–H122": 2.08, "Ti127–N139": 2.26}}, {"state": "the saddle", "is": "a saddle", "energy_eV": -1.16, "lengths_Å": {"H122–N139": 1.01, "Ti127–O119": 2.14, "O119–H122": 2.69, "Ti127–N139": 3.02}, "angles_deg": {"O119–H122–N139": 107, "Ti127–N139–H122": 88, "H122–O119–Ti127": 80, "N139–Ti127–O119": 73}, "imaginary_wavenumber_per_cm": 49, "bonded_neighbours_Å": {"O119": "Ti108 1.78, Ti127 2.14", "H122": "N139 1.01", "Ti127": "N148 1.89, N157 1.96, O119 2.14, C132 2.37, C131 2.38, C129 2.38, C128 2.39, C130 2.39", "N139": "H122 1.01, C138 1.46, C140 1.46"}, "bader_charges_e": {"O119": -1.16, "H122": 0.39, "Ti127": 2.0, "N139": -1.07}, "gap_eV": {"r²SCAN+rVV10": 0.79, "HSE06-D3(BJ)": 1.66}, "dipole_e_Å": 0.56}, {"state": "intermediate 2", "is": "a minimum", "energy_eV": -1.86, "lengths_Å": {"H122–N139": 1.01, "Ti127–O119": 1.97, "O119–H122": 3.53, "Ti127–N139": 4.43}, "bonded_neighbours_Å": {"O119": "Ti108 1.79, Ti127 1.97", "H122": "N139 1.01", "Ti127": "N157 1.90, N148 1.90, O119 1.97, C131 2.38, C130 2.38, C132 2.39, C129 2.40, C128 2.41", "N139": "H122 1.01, C138 1.45, C140 1.45"}, "bader_charges_e": {"O119": -1.17, "H122": 0.37, "Ti127": 2.03, "N139": -1.05}, "gap_eV": {"r²SCAN+rVV10": 0.67, "HSE06-D3(BJ)": 1.61}, "dipole_e_Å": 0.36}, {"state": "the path's end", "is": "a minimum", "energy_eV": -1.91, "lengths_Å": {"H122–N139": 1.01, "Ti127–O119": 1.96, "O119–H122": 5.28, "Ti127–N139": 4.91}, "bonded_neighbours_Å": {"O119": "Ti108 1.78, Ti127 1.96", "H122": "N139 1.01", "Ti127": "N157 1.90, N148 1.90, O119 1.96, C131 2.35, C130 2.35, C129 2.38, C132 2.39, C128 2.41", "N139": "H122 1.01, C140 1.45, C138 1.45"}, "bader_charges_e": {"O119": -1.17, "H122": 0.35, "Ti127": 2.02, "N139": -1.04}, "gap_eV": {"r²SCAN+rVV10": 0.82, "HSE06-D3(BJ)": 1.69}, "dipole_e_Å": 0.5}, {"state": "the surface after the step", "is": "a minimum", "lengths_Å": {"Ti127–O119": 1.99}, "bonded_neighbours_Å": {"O119": "Ti108 1.77, Ti127 1.99", "Ti127": "N148 1.89, N157 1.91, O119 1.99, C131 2.36, C130 2.36, C129 2.38, C132 2.40, C128 2.41"}, "bader_charges_e": {"O119": -1.17, "Ti127": 2.01}, "gap_eV": {"r²SCAN+rVV10": 0.86, "HSE06-D3(BJ)": 1.72}, "band_edges_from_the_vacuum_eV": {"r²SCAN+rVV10": {"highest_filled": -5.07, "lowest_empty": -4.21}, "HSE06-D3(BJ)": {"highest_filled": -5.59, "lowest_empty": -3.87}}, "dipole_e_Å": 0.5}, {"state": "the leaving gas", "is": "a molecule of C₂H₇N", "lengths_Å": {"H122–N139": 1.01}, "bonded_neighbours_Å": {"H122": "N139 1.01", "N139": "H122 1.01, C138 1.45, C140 1.45"}, "bader_charges_e": {"H122": 0.34, "N139": -1.03}, "homo_lumo_gap_eV": {"r²SCAN+rVV10": 5.15, "HSE06-D3(BJ)": 5.61}}]}, "structures": {"about": "Positions in Å of the reacting groups and the atoms that hold them, with the vacuum along +z. The slab is periodic in its plane, so two bonded atoms may be printed a cell apart. The minima and saddles are r²SCAN+rVV10's.", "the path's start": "Ti108 7.54 6.07 15.56; O119 7.48 4.99 16.87; H122 7.69 4.93 18.49; Ti127 7.78 6.74 20.36; C128 6.09 7.87 19.07; C129 6.30 8.56 20.29; C130 5.89 7.72 21.35; C131 5.46 6.50 20.79; C132 5.59 6.59 19.38; H133 6.33 8.21 18.08; H134 6.70 9.56 20.39; H135 5.94 7.96 22.40; H136 5.10 5.64 21.34; H137 5.33 5.83 18.65; C138 9.38 4.25 19.34; N139 8.00 4.76 19.48; C140 7.14 3.69 20.01; H141 9.83 4.12 20.32; H142 9.97 4.93 18.74; H143 9.36 3.28 18.82; H144 6.09 4.00 20.03; H145 7.45 3.42 21.02; H146 7.22 2.80 19.37; C147 9.05 9.10 18.73; N148 9.02 7.88 19.51; C149 10.38 7.36 19.65; H150 8.05 9.51 18.59; H151 9.49 8.91 17.75; H152 9.67 9.86 19.23; H153 10.80 7.10 18.67; H154 10.42 6.48 20.29; H155 11.03 8.13 20.10; C156 9.49 7.26 22.80; N157 8.50 6.45 22.12; C158 7.81 5.60 23.07; H159 9.96 7.96 22.11; H160 10.28 6.63 23.24; H161 9.04 7.83 23.62; H162 7.34 6.19 23.88; H163 7.02 5.02 22.59; H164 8.50 4.89 23.54", "the saddle": "Ti108 7.53 6.03 15.72; O119 7.60 5.23 17.30; H122 7.04 2.82 18.38; Ti127 7.49 5.78 19.37; C128 5.23 6.52 19.17; C129 5.76 7.09 20.36; C130 6.05 6.05 21.26; C131 5.71 4.83 20.64; C132 5.21 5.12 19.35; H133 4.93 7.06 18.29; H134 5.91 8.14 20.55; H135 6.49 6.16 22.24; H136 5.85 3.85 21.06; H137 4.89 4.40 18.62; C138 8.94 2.45 18.89; N139 7.56 2.76 19.25; C140 6.95 1.67 20.00; H141 9.55 2.41 19.79; H142 9.34 3.24 18.25; H143 9.04 1.49 18.37; H144 5.88 1.85 20.13; H145 7.41 1.57 20.98; H146 7.06 0.70 19.48; C147 7.70 8.89 18.94; N148 8.12 7.51 18.96; C149 9.45 7.36 18.40; H150 6.64 8.99 18.69; H151 8.27 9.46 18.21; H152 7.87 9.38 19.92; H153 9.45 7.65 17.35; H154 9.81 6.32 18.46; H155 10.19 7.98 18.92; C156 9.70 6.37 21.34; N157 8.84 5.38 20.72; C158 8.75 4.27 21.66; H159 9.75 7.29 20.77; H160 10.72 5.98 21.46; H161 9.34 6.63 22.35; H162 8.36 4.61 22.64; H163 8.10 3.49 21.28; H164 9.74 3.84 21.85", "the path's end": "Ti108 7.55 6.04 15.60; O119 7.67 5.17 17.15; H122 7.42 0.29 19.16; Ti127 7.74 5.70 19.04; C128 5.45 5.86 19.76; C129 6.29 5.91 20.91; C130 6.96 4.67 21.00; C131 6.56 3.87 19.91; C132 5.62 4.61 19.16; H133 4.81 6.65 19.40; H134 6.41 6.74 21.58; H135 7.69 4.40 21.76; H136 6.96 2.89 19.65; H137 5.15 4.31 18.24; C138 9.45 0.44 19.23; N139 8.12 0.84 19.65; C140 7.93 0.72 21.09; H141 10.19 1.15 19.61; H142 9.51 0.44 18.14; H143 9.73 -0.56 19.59; H144 6.89 0.94 21.35; H145 8.57 1.45 21.60; H146 8.19 -0.27 21.49; C147 7.02 8.71 19.50; N148 7.85 7.60 19.11; C149 9.10 8.09 18.56; H150 6.09 8.38 19.96; H151 6.75 9.32 18.62; H152 7.54 9.36 20.21; H153 8.92 8.85 17.79; H154 9.69 7.29 18.11; H155 9.71 8.57 19.34; C156 10.31 5.87 20.60; N157 9.48 5.21 19.62; C158 9.83 3.81 19.49; H159 9.98 6.89 20.77; H160 11.36 5.90 20.26; H161 10.29 5.34 21.56; H162 9.69 3.28 20.45; H163 9.22 3.31 18.74; H164 10.88 3.70 19.20"}, "notes_on_the_results": {"doubts": ["At the path's start O119–H122 parted already. No saddle was located for that, and one may lie higher.", "Another proposed path, which might be lower, came to nothing in DFT. The path has a hump, at which no saddle was found.", "One of the potential's lowest adsorbed complexes reacted as DFT relaxed it, by this step or another, so there may be a way with no barrier, or a deeper well before the saddle.", "In the saddle the molecule comes within 2.8 Å of its periodic image, so the values are those of a crowded layer.", "At the saddle none of the step's own bonds is clearly forming or breaking: each is either well beyond a bond's length or little changed by the unstable mode, in which H146 moves most. So it's either a very loose saddle or that of another motion on the way, such as a group's turning. Values that rest on it are this path's, and a better path may lie lower."]}, "run_times": ["search for the step's paths with the learned potential PET-MAD and D3(BJ), 2 runs (164 atoms): 8,345 to 12,937 s each on 16 vCPUs (Intel Xeon).", "first guesses at the step's saddles with the learned potential PET-MAD and D3(BJ), 2 runs (164 atoms): 710 to 837 s each on 16 vCPUs (AMD EPYC, Intel Xeon).", "searches for saddles and their ends with a learned potential, and not DFT, 6 runs (164 atoms): 22 to 282 s each on one shared H100.", "turning groups about their bonds, with no energies, 2 runs: 3 to 4 s each on 4 vCPUs (AMD EPYC, Intel Xeon).", "relaxations with a learned potential, and not DFT, 3 runs (154 to 164 atoms): 24 to 53 s each on one shared H100.", "checks of the proposed structures with the learned potential PET-MAD and D3(BJ), 3 runs (164 atoms): 111 to 456 s each on 8 vCPUs (Intel Xeon).", "r²SCAN+rVV10 relaxation in our DFT code, with the learned potential PET-MAD choosing the steps, 15 runs (126 to 164 atoms): 84 to 2,592 s each on 16 vCPUs (AMD EPYC, Intel Xeon).", "r²SCAN+rVV10 single point in our DFT code, with a search for lower electronic states, 20 runs (126 to 164 atoms): 269 to 2,902 s each on 16 vCPUs (AMD EPYC, Intel Xeon).", "r²SCAN+rVV10 relaxation of a molecule in our DFT code, with the learned potential PET-MAD choosing the steps (38 atoms): 143 s on 16 vCPUs (Intel Xeon).", "r²SCAN+rVV10 single point of a molecule in our DFT code, with a search for lower electronic states (38 atoms): 115 s on 16 vCPUs (Intel Xeon).", "r²SCAN+rVV10 search for saddles and their ends in our DFT code, with the learned potential PET-MAD choosing the steps, 2 runs (164 atoms): 43,754 to 54,243 s each on 16 vCPUs (Intel Xeon).", "search for the lowest product with the learned potential PET-MAD and D3(BJ) (164 atoms): 1,179 s on 16 vCPUs (AMD EPYC).", "r²SCAN+rVV10 relaxation of a molecule in our DFT code, with the learned potential PET-MAD choosing the steps, 4 runs (10 atoms): 17 to 119 s each on 8 vCPUs (AMD EPYC, Intel Xeon).", "r²SCAN+rVV10 single point of a molecule in our DFT code, with a search for lower electronic states, 4 runs (10 atoms): 19 to 61 s each on 8 vCPUs (AMD EPYC, Intel Xeon).", "rev-vdW-DF2 single point in our DFT code, with a search for lower electronic states, 4 runs (126 to 164 atoms): 136 to 598 s each on 16 vCPUs (AMD EPYC, Intel Xeon).", "RPBE single point in our DFT code, with a search for lower electronic states, 4 runs (126 to 164 atoms): 183 to 1,183 s each on 16 vCPUs (AMD EPYC, Intel Xeon).", "HSE06-D3(BJ) single point in our DFT code, with a search for lower electronic states, 3 runs (154 to 164 atoms): 41 to 50 s each on one H100.", "ωB97M-V single point in our DFT code, with a search for lower electronic states (154 atoms): 148 s on one H100.", "rev-vdW-DF2 single point of a molecule in our DFT code, with a search for lower electronic states (38 atoms): 102 s on 16 vCPUs (Intel Xeon).", "RPBE single point of a molecule in our DFT code, with a search for lower electronic states (38 atoms): 42 s on 16 vCPUs (Intel Xeon).", "HSE06-D3(BJ) single point of a molecule in our DFT code, with a search for lower electronic states (38 atoms): 10 s on one H100.", "rev-vdW-DF2 single point of a molecule in our DFT code, with a search for lower electronic states, 2 runs (10 atoms): 15 to 17 s each on 8 vCPUs (AMD EPYC).", "RPBE single point of a molecule in our DFT code, with a search for lower electronic states, 2 runs (10 atoms): 8 to 12 s each on 8 vCPUs (AMD EPYC).", "HSE06-D3(BJ) single point of a molecule in our DFT code, with a search for lower electronic states, 2 runs (10 atoms): 19 to 20 s each on 8 vCPUs (AMD EPYC).", "HSE06-D3(BJ) single point in our DFT code, with a search for lower electronic states (126 atoms): 34 s on one H200.", "r²SCAN+rVV10 force constants by finite differences in our DFT code, 11 runs (38 to 164 atoms): 393 to 8,717 s each on 16 vCPUs (AMD EPYC, Intel Xeon).", "r²SCAN+rVV10 force constants by finite differences in our DFT code, 2 runs (10 atoms): 155 to 179 s each on 8 vCPUs (AMD EPYC).", "rev-vdW-DF2 single points on 5 structures in our DFT code, with a search for lower electronic states (164 atoms): 2,249 s on 16 vCPUs (Intel Xeon).", "RPBE single points on 5 structures in our DFT code, with a search for lower electronic states (164 atoms): 1,768 s on 16 vCPUs (AMD EPYC).", "HSE06-D3(BJ) single points on 5 structures in our DFT code, with a search for lower electronic states (164 atoms): 219 s on one H100."]}